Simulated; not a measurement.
{"formula": "Cu7Zn2Ga2", "space_group": "Imm2", "property": "relaxed structure and formation energy", "method": {"name": "r²SCAN", "program": "dft", "known_error": "On alloys and other crystals with few anions or none in our tests, it missed measured formation enthalpies by 0.05 eV per atom and volumes by 1.5% on average. Its competing phases and elements may have used any of our builds. Put on one zero, their energies agreed within 0.13 meV per atom in nine of ten, but about one magnetic run in fifty ended in another state."}, "notes": ["A learned potential took the relaxation's first steps, and DFT finished it. No distortion of lower symmetry was looked for, except any that an order of spins or orbitals brings, so the crystal may be unstable against one.", "The hull is built from a list of measured and predicted phases of these elements, in the same method. Most of those were relaxed by a learned potential and then loosely by DFT, which in a few left the potential's cell as it was.", "In our tests the cohesive energies of 22 transition metals missed by 0.4 eV per atom on average, and a compound carries its elements' errors in proportion.", "The states at the Fermi level are averaged over about 0.1 eV.", "A label such as Cu1 counts that element's sites, in the structure's order.", "The formation energy is relative to fcc Cu, hcp Zn and α-Ga.", "Our list of phases has no other structure of this formula, so none was compared."], "values": {"formation_energy_eV_per_atom": -0.042, "energy_above_hull_meV_per_atom": 70, "cohesive_energy_eV_per_atom": 3.3, "band_gap_eV": 0.0, "states_at_fermi_level_per_eV_per_atom": 0.25, "unenhanced_sommerfeld_coefficient_mJ_per_K2_per_mol_of_atoms": 0.6, "density_g_per_cm3": 8.47, "volume_Å3_per_atom": 12.75, "magnetic_order": "none", "dimensions_of_bonding": 3, "is_polar": true, "nearest_neighbours_Å": {"Cu–Ga": 2.44, "Cu–Zn": 2.45, "Cu–Cu": 2.51}, "neighbours": {"Cu1": "6 Cu (2 at 2.51 and 4 at 2.58 Å), 2 Ga at 2.54 Å and 3 Zn (1 at 2.62 and 2 at 2.74 Å)", "Cu2": "7 Cu at 2.51 to 2.81 Å, 3 Zn (1 at 2.55 and 2 at 2.61 Å) and 2 Ga at 2.55 Å", "Cu3": "3 Ga (2 at 2.44 and 1 at 2.51 Å), 1 Zn at 2.45 Å and 6 Cu at 2.58 to 2.68 Å", "Cu4": "3 Zn (1 at 2.49 and 2 at 2.53 Å), 3 Ga (2 at 2.50 and 1 at 2.51 Å) and 7 Cu at 2.57 to 3.12 Å", "Zn1": "7 Cu (4 at 2.53, 2 at 2.55 and 1 at 2.62 Å), 2 Ga at 2.64 Å and 2 Zn at 2.75 Å", "Zn2": "10 Cu at 2.45 to 2.74 Å and 2 Zn at 2.75 Å [cuboctahedron]", "Ga": "9 Cu at 2.44 to 2.55 Å and 1 Zn at 2.64 Å"}, "shortest_distances_of_other_pairs_Å": {"Ga–Ga": 3.91}, "lowest_mixture_of_other_formulas": [{"formula": "Cu3Ga", "space_group": "P6_3/mmc", "share_of_atoms": 0.606, "formation_energy_eV_per_atom": -0.105, "structure_is_from": "the Materials Project"}, {"formula": "Cu5Zn8", "space_group": "I-43m", "share_of_atoms": 0.295, "formation_energy_eV_per_atom": -0.126, "structure_is_from": "the Materials Project"}, {"formula": "Cu9Ga4", "space_group": "P-43m", "share_of_atoms": 0.099, "formation_energy_eV_per_atom": -0.118, "structure_is_from": "the Materials Project"}], "energy_above_that_mixture_meV_per_atom": 70}, "structure": {"cell": {"a": 3.987, "b": 11.001, "c": 6.395}, "sites": [["Cu", "2a", 0, 0, 0], ["Cu", "4d", 0, 0.153, 0.2904], ["Cu", "4d", 0, 0.3506, 0.5104], ["Cu", "4d", 0, 0.3583, 0.0987], ["Zn", "2a", 0, 0, 0.5897], ["Zn", "2b", 0, 0.5, 0.7944], ["Ga", "4d", 0, 0.2031, 0.8102]], "relaxed_in": "r²SCAN", "before_relaxation": {"source": "a calculated one from the Alexandria database", "space_group": "Imm2", "cell": {"a": 4.046, "b": 11.15, "c": 6.483}, "sites": [["Cu", "2a", 0, 0, 0], ["Cu", "4d", 0, 0.1535, 0.2896], ["Cu", "4d", 0, 0.352, 0.5099], ["Cu", "4d", 0, 0.3609, 0.1032], ["Zn", "2a", 0, 0, 0.5892], ["Zn", "2b", 0, 0.5, 0.7953], ["Ga", "4d", 0, 0.2044, 0.8126]]}}, "notes_on_the_results": {"notes": ["No lower state came from starting with parallel spins."]}, "run_times": {"relaxation_and_ground_state": ["The learned potential PET-MAD, first guess at the structure, which DFT may not use (11 atoms): 18 s on 4 vCPUs (AMD EPYC).", "r²SCAN single point, 5 runs (11 atoms): from 28 s (72 k-points, spin-polarised) to 71 s (648 k-points) on 4 vCPUs (Intel Xeon), summing to 3.9 min.", "r²SCAN relaxation, 2 runs (11 atoms): 11 s (300 k-points, 6 steps) and 85 s (648 k-points, 11 steps) on 16 vCPUs.", "r²SCAN single point with band energies (11 atoms, 324 k-points, bands at 249 k-points): 35 s on 16 vCPUs (Intel Xeon).", "Together these used 52 vCPU-minutes."]}}